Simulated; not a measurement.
{"formula": "Bi3In5S12", "space_group": "C2/m", "property": "electronic permittivity and Born charges", "method": {"name": "HSE06 perturbation theory, with the ions held, on the structure from r²SCAN", "program": "dft", "known_error": "In our tests of HSE06 on 19 crystals without moments, the electronic permittivity was typically 2% from the measured one, and at worst 35% too low."}, "notes": ["Those differ slightly, which adds to the error of any difference between the runs, and can by itself fail a check.", "The indices and the reflectance, at normal incidence, hold well below the gap and above the vibrations, and the polarisability is by Clausius and Mossotti's relation. A single permittivity is a mean over directions, and the single index and the reflectance follow from the mean electronic permittivity. The principal indices are listed lowest first, and the birefringence is their spread.", "Tensors have x along a and y in the plane of a and b, and a Born tensor is that of the atom at its site's listed position, with a row for each direction of the field. An element's sites are numbered in the structure's order.", "The structure's stability wasn't tested in HSE06.", "The values leave out spin–orbit coupling.", "The remaining notes are on the crystal's structure and ground state.", "With spin–orbit coupling a gap in r²SCAN is usually too narrow, so it needn't be nearer the real one than the gap without."], "caution": "The crystal's structure or ground state is in some doubt; see the notes after the results.", "structure": {"cell": {"a": 33.423, "b": 3.892, "c": 14.464, "beta": 90.36}, "sites": [["Bi", "4i", 0.1344, 0, 0.4855], ["Bi", "4i", 0.3228, 0, 0.7699], ["Bi", "4i", 0.447, 0, 0.2902], ["In", "2a", 0, 0, 0], ["In", "2c", 0, 0, 0.5], ["In", "4i", 0.0698, 0, 0.22], ["In", "4i", 0.2179, 0, 0.9161], ["In", "4i", 0.3264, 0, 0.2799], ["In", "4i", 0.4022, 0, 0.0059], ["S", "4i", 0.0057, 0, 0.3187], ["S", "4i", 0.0621, 0, 0.9013], ["S", "4i", 0.1144, 0, 0.6816], ["S", "4i", 0.1251, 0, 0.1028], ["S", "4i", 0.193, 0, 0.3482], ["S", "4i", 0.2217, 0, 0.7372], ["S", "4i", 0.2277, 0, 0.0902], ["S", "4i", 0.3185, 0, 0.4591], ["S", "4i", 0.3376, 0, 0.1016], ["S", "4i", 0.397, 0, 0.6897], ["S", "4i", 0.4472, 0, 0.4729], ["S", "4i", 0.4661, 0, 0.8947]], "relaxed_in": "r²SCAN", "starting_structure": "a calculated one from the Materials Project"}, "values": {"electronic_permittivity": 8.44, "refractive_index": 2.9, "principal_refractive_indices": [2.794, 2.916, 3.001], "birefringence": 0.207, "reflectance_below_the_gap": 0.238, "electronic_polarisability_Å3_per_formula_unit": 80.0, "electronic_permittivity_tensor": [[7.91, 0, -0.25], [0, 9.01, 0], [-0.25, 0, 8.4]], "born_charges_e": [{"site": "Bi1", "mean": 4.37, "tensor": [[2.72, 0, -1.51], [0, 4.7, 0], [-1.44, 0, 5.7]]}, {"site": "Bi2", "mean": 4.96, "tensor": [[5.05, 0, -1.47], [0, 5.71, 0], [-0.21, 0, 4.13]]}, {"site": "Bi3", "mean": 4.82, "tensor": [[4.15, 0, 0.36], [0, 6.49, 0], [-0.54, 0, 3.82]]}, {"site": "In1", "mean": 3.81, "tensor": [[3.7, 0, 0.43], [0, 4.32, 0], [0.25, 0, 3.42]]}, {"site": "In2", "mean": 3.71, "tensor": [[2.89, 0, 1.19], [0, 4.25, 0], [1.45, 0, 3.97]]}, {"site": "In3", "mean": 3.94, "tensor": [[3.92, 0, -0.05], [0, 4.17, 0], [-0.1, 0, 3.72]]}, {"site": "In4", "mean": 3.78, "tensor": [[3.79, 0, 0.89], [0, 4.08, 0], [0.28, 0, 3.48]]}, {"site": "In5", "mean": 4.05, "tensor": [[3.64, 0, 1.29], [0, 4.26, 0], [1.04, 0, 4.26]]}, {"site": "In6", "mean": 3.99, "tensor": [[3.68, 0, -0.35], [0, 4.39, 0], [0.02, 0, 3.91]]}, {"site": "S1", "mean": -2.96, "tensor": [[-3.35, 0, 0.06], [0, -3.26, 0], [0.73, 0, -2.28]]}, {"site": "S2", "mean": -2.71, "tensor": [[-2.18, 0, -0.21], [0, -2.95, 0], [-0.23, 0, -3.01]]}, {"site": "S3", "mean": -3.54, "tensor": [[-3.49, 0, 0.51], [0, -4.3, 0], [0.34, 0, -2.82]]}, {"site": "S4", "mean": -2.84, "tensor": [[-1.89, 0, -0.34], [0, -3.56, 0], [-0.82, 0, -3.07]]}, {"site": "S5", "mean": -2.62, "tensor": [[-1.29, 0, 0.95], [0, -3.37, 0], [0.98, 0, -3.18]]}, {"site": "S6", "mean": -2.58, "tensor": [[-3.0, 0, -0.97], [0, -2.53, 0], [-0.47, 0, -2.2]]}, {"site": "S7", "mean": -3.09, "tensor": [[-3.11, 0, 0.69], [0, -3.1, 0], [0.5, 0, -3.06]]}, {"site": "S8", "mean": -2.28, "tensor": [[-1.13, 0, -0.2], [0, -3.51, 0], [-0.34, 0, -2.21]]}, {"site": "S9", "mean": -2.62, "tensor": [[-3.03, 0, 0.3], [0, -2.22, 0], [0.42, 0, -2.6]]}, {"site": "S10", "mean": -2.86, "tensor": [[-3.14, 0, 0.18], [0, -2.9, 0], [0, 0, -2.55]]}, {"site": "S11", "mean": -2.53, "tensor": [[-2.21, 0, -0.4], [0, -2.76, 0], [-0.28, 0, -2.63]]}, {"site": "S12", "mean": -3.05, "tensor": [[-2.44, 0, -0.52], [0, -3.62, 0], [-0.73, 0, -3.11]]}]}, "ground_state": {"method": "r²SCAN", "program": "dft", "energy_above_hull_meV_per_atom": 10, "magnetic_order": "none"}, "notes_on_the_results": {"notes": ["The field's first k-mesh was too coarse, so HSE06's response is from a finer one.", "The remaining notes are on the crystal's structure and ground state.", "The ground state's band edges weren't searched for again with spin–orbit coupling, so its gap with that may be too wide.", "Spin–orbit coupling narrows the gap in r²SCAN little, if at all. In our tests on such compounds of Pb, Bi or Po, that gap was typically 20 to 30% narrower than HSE06's, which may itself be too wide."]}, "run_times": {"this_property": ["HSE06 single point (40 atoms, 10 k-points): 76 s on 16 vCPUs (AMD EPYC).", "HSE06 DFPT permittivity and Born charges with their ground state (40 atoms, 10 k-points): 65 min on 32 vCPUs (AMD EPYC).", "r²SCAN DFPT permittivity and Born charges with their ground state (40 atoms, 10 k-points): 9.8 min on 16 vCPUs (AMD EPYC).", "r²SCAN DFPT permittivity and Born charges with their ground state (40 atoms, 40 k-points, further k-points of its own for the field's response): 3.8 min on 16 vCPUs (AMD EPYC).", "HSE06 DFPT permittivity and Born charges with their ground state (40 atoms, 40 k-points, further k-points of its own for the field's response): 20 min on 32 vCPUs (AMD EPYC).", "Together these used 49 vCPU-hours."]}}